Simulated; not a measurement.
{"formula": "Sc3Pt2", "space_group": "R-3", "property": "orbital make-up of the electronic states", "method": {"name": "r²SCAN, with Löwdin's projections of the states", "program": "our DFT code", "known_error": "In our tests on 61 crystals, our DFT code and VASP agreed within 0.05 eV on a centre and 1 point on a share nine times in ten, but another choice of orbitals often changes a share by 10 to 60% of itself, and typically moves a centre by 0.1 eV, or by 0.3 for an early metal's d and 0.7 for a metal's p."}, "notes": ["Our DFT code projects the states on free atoms' orbitals, made orthogonal by Löwdin's method, and our own script averages over energy, so counts and shares are approximate.", "A shell's centre is the mean energy of the middle 80% of its filled states, over all its element's atoms, and its marks are the means around their 10% and 90% points. Its count includes its share of the bonds, so a formally empty shell has one too.", "Energies are from the Fermi level, and states are counted down to −12 eV, or −17 for Sc 3d. A shell may have gaps between its marks, so its centre is a mean and needn't be a level. Weight in a distant band can pull a mark far out, and the centre too.", "Densities of states are of both spins, and are converged to about 5%, except beside narrow peaks and in dips. Those at the Fermi level are averaged over about 0.1 eV, so beside a steep edge they take in its tail.", "The rest of the states lies in shells that aren't named, such as most elements' outer s, or in no orbital, as between the atoms. Most metals' empty p shells aren't projected on, so their neighbours' counts and shares take in part of that weight.", "The d shell of Sc is wide enough to take in part of the neighbours' states, so its weight in the filled states and at the Fermi level can be too high.", "These states are calculated without spin–orbit coupling, which would split Pt 5d."], "values": {"filled_shells": {"Sc 3d": {"electrons_per_atom": 1.8, "centre_eV": -2.34, "lower_mark_eV": -4.8, "upper_mark_eV": -0.1}, "Pt 5d": {"electrons_per_atom": 9.0, "centre_eV": -3.91, "lower_mark_eV": -4.8, "upper_mark_eV": -2.9}}, "states_at_the_fermi_level_per_eV_per_atom": 1.04, "mean_states_per_eV_per_atom_in_ranges_from_the_fermi_level": {"−1.5 to 0 eV": 0.52, "−0.3 to 0 eV": 0.97, "0 to 0.3 eV": 0.88, "0 to 1.5 eV": 1.1}, "shares_at_the_fermi_level_percent": {"Sc 3d": 70, "Pt 5d": 5, "the rest": 25}, "states_at_the_fermi_level_per_eV_per_atom_of_its_element": {"Sc 3d": 1.22, "Pt 5d": 0.12}}, "structure": {"cell": {"a": 8.175, "c": 15.697}, "sites": [["Sc", "3a", 0, 0, 0], ["Sc", "6c", 0, 0, 0.1978], ["Sc", "18f", 0.0049, 0.2596, 0.5946], ["Pt", "18f", 0.0139, 0.6248, 0.5696]], "relaxed_in": "r²SCAN", "starting_structure": "a guess, made by putting other elements into a known structure and scaling its cell"}, "ground_state": {"method": "r²SCAN", "program": "our DFT code", "energy_above_hull_meV_per_atom": 42, "magnetic_order": "none"}, "notes_on_the_results": {"notes": ["Within 1.5 eV of the Fermi level the density of states, per eV and atom and averaged over about 0.1 eV, is highest (1.56) at +0.70 eV. Within 1.5 eV of the Fermi level it is lowest (0.32) at −0.70 eV.", "The remaining notes are on the crystal's structure and ground state.", "The crystal lies 42 meV per atom above another structure of this formula, one from OQMD in space group P-3m1."]}, "run_times": {"this_property": ["Our DFT code, r²SCAN single point with density of states (15 atoms, 6×6×6 k-mesh, 10×10×10 k-mesh for the density of states): 65 s on 16 vCPUs (Intel Xeon)."]}}